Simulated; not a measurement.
{"formula": "BaCa2MgSi2O8", "space_group": "P-3", "property": "Seebeck coefficient against doping and temperature", "of": {"carriers": "electrons"}, "method": {"name": "Boltzmann equation at a constant relaxation time, on HSE06's bands with spin–orbit coupling, as our own script fitted them to its levels and r²SCAN's", "program": "The DFT code and BoltzTraP2 26.3.1"}, "notes": ["BoltzTraP2 interpolated the bands from 84 k-points that symmetry leaves distinct, and misses further points near the edges by about 2 meV.", "Each mass is that of one parabolic band with as many electrons and the same conductivity or Seebeck coefficient.", "The values without an axis are for grains of all orientations side by side.", "While one sign of carrier conducts, the coefficient depends on how the relaxation time changes with energy, and not on its length. The second set of values has scattering in proportion to the density of states, which in doped crystals missed measurements by more, nearly always falling short, and sometimes had the wrong sign.", "The highest power factor is sought among the dopings of 10¹⁷ to 10²¹ per cm³ that give the coefficient the carriers' own sign, and leave the Fermi level within 0.5 eV of the gap.", "Doping only moves the Fermi level in the static crystal's bands, which is crude at 10²¹ per cm³. Phonon drag and polarons are left out, and whether the crystal can be so doped or so heated isn't calculated.", "The remaining notes are on the crystal's structure and ground state.", "The gap in r²SCAN is typically 20 to 30% too narrow, by our tests."], "caution": "Some of these results are doubtful; see the notes after them.", "values": {"net_doping_per_cm3": [1e+18, 1e+19, 1e+20, 1e+21], "seebeck_coefficient_microvolt_per_K": {"300 K": [-379, -191, -59, null], "600 K": [-471, -276, -111, null], "900 K": [-526, -330, -151, null]}, "seebeck_coefficient_with_scattering_by_density_of_states_microvolt_per_K": {"300 K": [-331, -149, -38, null], "600 K": [-421, -229, -78, null], "900 K": [-476, -281, -111, null]}, "seebeck_coefficient_by_axis_microvolt_per_K": {"a": {"300 K": [-380, -191, -59, null], "600 K": [-471, -277, -112, null], "900 K": [-527, -331, -152, null]}, "c": {"300 K": [-379, -191, -59, null], "600 K": [-471, -276, -109, null], "900 K": [-525, -328, -148, null]}}, "conductivity_over_relaxation_time_1e18_per_ohm_m_s": {"300 K": [0.067, 0.67, 6.3, null], "600 K": [0.065, 0.65, 6.3, null], "900 K": [0.064, 0.64, 6.2, null]}, "conductivity_over_relaxation_time_by_axis_1e18_per_ohm_m_s": {"a": {"300 K": [0.072, 0.71, 6.7, null], "600 K": [0.07, 0.69, 6.7, null], "900 K": [0.068, 0.68, 6.7, null]}, "c": {"300 K": [0.058, 0.58, 5.5, null], "600 K": [0.056, 0.56, 5.4, null], "900 K": [0.055, 0.55, 5.3, null]}}, "fermi_level_above_the_conduction_band_bottom_eV": {"300 K": [-0.05, 0.02, 0.18, null], "600 K": [-0.15, -0.03, 0.17, null], "900 K": [-0.28, -0.09, 0.15, null]}, "conductivity_mass_in_electron_masses": {"300 K": [0.42, 0.42, 0.45, null], "600 K": [0.43, 0.43, 0.45, null], "900 K": [0.44, 0.44, 0.45, null]}, "seebeck_mass_in_electron_masses": {"300 K": [0.41, 0.41, 0.43, null], "600 K": [0.42, 0.42, 0.44, null], "900 K": [0.43, 0.43, 0.44, null]}, "highest_power_factor_over_relaxation_time_1e10_W_per_m_K2_s": {"300 K": 2.6, "600 K": 7.7, "900 K": 14}, "doping_at_that_power_factor_per_cm3": {"300 K": 2e+19, "600 K": 9e+19, "900 K": 1e+20}, "seebeck_coefficient_at_that_power_factor_microvolt_per_K": {"300 K": -129, "600 K": -120, "900 K": -128}, "gap_of_these_bands_eV": 6.93}, "structure": {"cell": {"a": 5.425, "c": 6.8}, "sites": [["Ba", "1a", 0, 0, 0], ["Ca", "2d", "1/3", "2/3", 0.3407], ["Mg", "1b", 0, 0, 0.5], ["Si", "2d", "1/3", "2/3", 0.7727], ["O", "2d", "1/3", "2/3", 0.0085], ["O", "6g", 0.1163, 0.3544, 0.6752]], "relaxed_in": "r²SCAN", "starting_structure": "a measured one from the Crystallography Open Database"}, "ground_state": {"method": "r²SCAN", "program": "dft", "energy_above_hull_meV_per_atom": 0, "magnetic_order": "none"}, "notes_on_the_results": {"notes": ["The bands are r²SCAN's, corrected by a fit to HSE06's own levels at 54 k-points. Near the edges the fit misses a point that is left out of it by about 2 meV, on average.", "The bands have a gap of 6.93 eV, against a gap of 6.02 eV in r²SCAN with spin–orbit coupling.", "Within 0.3 eV of their bottom, the conduction bands have minima at Γ (one valley).", "A null Seebeck coefficient at one doping is where the Fermi level would lie over 0.5 eV beyond the gap, which wasn't calculated.", "The remaining notes are on the crystal's structure and ground state.", "Learned potentials relaxed some other structures of this formula and put them higher, and DFT didn't calculate them, so one may still be lower."], "on_the_method": {"known_error": "In our only tests with gaps over 1 eV in r²SCAN, on three oxides and TiCoSb, whose gaps reach 2.2 eV, it fell short of all 14 measured coefficients, typically by a third."}}, "run_times": {"this_property": ["r²SCAN+SOC single point with band energies, 6 runs (14 atoms, 72 k-points): from 8 s (bands at 5 k-points) to 25 s (bands at 49 k-points) on 16 vCPUs (AMD EPYC), summing to 78 s.", "Gaussian-process model of a hybrid's correction to the bands, 3 runs: 1 to 2 s each on 4 vCPUs (AMD EPYC), summing to 4 s.", "HSE06+SOC single point with band energies, 2 runs (14 atoms, 18 k-points, light settings): 97 s (bands at 20 k-points) and 1.8 min (bands at 28 k-points) on 16 vCPUs (AMD EPYC).", "BoltzTraP2, band interpolation and Boltzmann transport (14 atoms, 12 bands, 84 irreducible k-points): 6 s on 4 vCPUs (AMD EPYC).", "BoltzTraP2, band interpolation and search for valleys (14 atoms, 12 bands, 84 irreducible k-points): 3 s on 4 vCPUs (AMD EPYC).", "Together these used 76 vCPU-minutes."]}}